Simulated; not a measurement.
{"formula": "La3MnGaSe7", "space_group": "P6_3", "property": "dielectric response", "method": {"name": "r²SCAN+rVV10 finite displacements for the vibrations and the Born charges, by forces and Berry phases, and HSE06 perturbation theory for the electronic permittivity, at 0 K, in its magnetic order", "program": "dft", "known_error": "In our tests of this method on magnetic insulators in which HSE06 gave a value, most of them with a U, the electronic permittivity was typically 5% from the measured one (12 crystals, whose mean errors reached 10%), and the static one typically 7% (15, many measured at room temperature, whose mean errors reached 21%)."}, "notes": ["The indices and the reflectance, at normal incidence, hold well below the gap and above the vibrations, and the polarisability is by Clausius and Mossotti's relation. A single permittivity is a mean over directions, and the single index and the reflectance follow from the mean electronic permittivity. The principal indices are listed lowest first, and the birefringence is their spread.", "Tensors have x along a and y in the plane of a and b, and a Born tensor is that of the atom at its site's listed position, with a row for each direction of the field. An element's sites are numbered in the structure's order.", "The listed frequencies are harmonic, at Γ and transverse, with each degenerate set given once. Stability away from Γ wasn't calculated.", "The static permittivity is for a cell that keeps its shape, so it leaves out any part from a piezoelectric strain.", "The remaining notes are on the crystal's structure and ground state.", "Without a U, the gap in r²SCAN+rVV10 of a compound with moments on an open d shell can be several times too narrow.", "r²SCAN+rVV10 can choose the wrong magnetic order, or give one to a crystal that really has none."], "caution": "Some of these results are doubtful; see the notes after them.", "structure": {"cell": {"a": 10.582, "c": 6.333}, "sites": [["La", "6c", 0.1472, 0.3749, 0], ["Mn", "2a", 0, 0, 0.2834], ["Ga", "2b", "1/3", "2/3", 0.4138], ["Se", "2b", "1/3", "2/3", 0.7867], ["Se", "6c", 0.0923, 0.5734, 0.2699], ["Se", "6c", 0.0955, 0.2395, 0.5421]], "relaxed_in": "r²SCAN+rVV10", "starting_structure": "a measured one from the Crystallography Open Database"}, "values": {"static_permittivity": 18.2, "electronic_permittivity": 7.42, "ionic_permittivity": 10.8, "refractive_index": 2.72, "principal_refractive_indices": [2.715, 2.715, 2.744], "birefringence": 0.028, "reflectance_below_the_gap": 0.214, "electronic_polarisability_Å3_per_formula_unit": 50.0, "static_permittivity_tensor": [[16.4, 0, 0], [0, 16.4, 0], [0, 0, 22.0]], "electronic_permittivity_tensor": [[7.37, 0, 0], [0, 7.37, 0], [0, 0, 7.53]], "born_charges_e": [{"site": "La", "mean": 4.3, "tensor": [[3.73, -0.19, 0.32], [-0.08, 5.31, 0.61], [0.22, 0.02, 3.86]]}, {"site": "Mn", "mean": 2.34, "tensor": [[2.04, -0.05, 0], [0.05, 2.04, 0], [0, 0, 2.94]]}, {"site": "Ga", "mean": 2.59, "tensor": [[2.39, 0.09, 0], [-0.09, 2.39, 0], [0, 0, 2.98]]}, {"site": "Se1", "mean": -2.48, "tensor": [[-2.31, -0.01, 0], [0.01, -2.31, 0], [0, 0, -2.82]]}, {"site": "Se2", "mean": -2.42, "tensor": [[-2.77, 0.28, 0.32], [0.32, -2.54, -0.14], [0.41, -0.12, -1.94]]}, {"site": "Se3", "mean": -2.7, "tensor": [[-2.9, -0.02, 0.1], [-0.16, -2.24, -0.27], [0, -0.22, -2.95]]}], "infrared_active_frequencies_cm-1": [41, 63, 65, 78, 87, 95, 109, 112, 112, 129, 135, 139, 145, 147, 153, 158, 169, 174, 195, 202, 238, 267], "permittivity_that_each_adds": [0.59, 0.09, 0.63, 0.09, 0.05, 0.35, 0.15, 1.35, 2.88, 0.01, 0.07, 0.99, 0.1, 0.07, 0.02, 1.47, 1.23, 0.22, 0.0, 0.03, 0.29, 0.14], "other_optical_frequencies_cm-1": [62, 66, 67, 72, 83, 94, 102, 117, 120, 121, 122, 135, 135, 139, 146, 154, 159, 164, 172, 174, 186, 204, 248, 269], "highest_polar_longitudinal_frequency_cm-1": 278}, "ground_state": {"method": "r²SCAN+rVV10", "program": "dft", "energy_above_hull_meV_per_atom": 0, "magnetic_order": "antiferromagnetic"}, "notes_on_the_results": {"notes": ["Perturbation theory here doesn't take r²SCAN with spin, so the electronic permittivity is HSE06's, on the same structure. The field's k-mesh was a little too coarse. So HSE06's response is corrected by half of the change that PBEsol+U shows from that mesh to a converged one, since HSE06's electronic permittivity changed by about that share in our tests. Uncorrected, the mean electronic permittivity is 7.27.", "Of the 10.8 that the ions add to the mean permittivity, 2.88 comes from the vibration at 112 cm⁻¹ (kinetic energy 53% Mn, 32% Se and 14% La), 1.47 from that at 158 cm⁻¹ (67% Se and 23% Mn) and 1.35 from that at 112 cm⁻¹ (57% Se and 36% La). The lowest vibration that adds 0.1 or more is at 41 cm⁻¹ (60% La and 37% Se), and adds 0.59. The polar vibrations' mean frequency, weighted by what each adds and taken over inverse squares, is 98 cm⁻¹.", "The lowest optical vibration's kinetic energy is 60% La and 37% Se, and the highest one's 56% Ga and 44% Se.", "For comparison, the crystal was relaxed again and calculated wholly in PBEsol, with a U of 3.9 eV on Mn, without dispersion forces. Its volume there is 2.4% smaller. That gives a mean electronic permittivity of 9.09 and a static one of 20.0, with the lowest vibration at 41 cm⁻¹. That relaxation, and any run in PBEsol with phonons or Berry phases, count in this record's times, but not in its values."]}, "run_times": {"this_property": ["r²SCAN+rVV10 finite-difference Γ-point phonons with their ground state (24 atoms, 45 k-points, spin-polarised): 82 min on 16 vCPUs (AMD EPYC).", "r²SCAN+rVV10 single point with Berry-phase polarisation, 25 runs (24 atoms, 45 k-points, spin-polarised): 6.7 to 13 min each on 16 vCPUs (AMD EPYC), summing to 3.2 h.", "HSE06 single point (24 atoms, 12 k-points, spin-polarised): 2.2 min on 16 vCPUs (AMD EPYC).", "HSE06 DFPT permittivity and Born charges with their ground state (24 atoms, 12 k-points, spin-polarised): 61 min on 32 vCPUs (AMD EPYC).", "PBEsol+U single point (24 atoms, 36 k-points, spin-polarised): 77 s on 4 vCPUs (AMD EPYC).", "PBEsol+U single point, 2 runs (24 atoms, 96 k-points, spin-polarised): 45 to 47 s each on 16 vCPUs (AMD EPYC).", "PBEsol+U single point with band energies, 8 runs (24 atoms, 96 k-points, spin-polarised): from 66 s (bands at 21 k-points) to 2.5 min (bands at 67 k-points) on 16 vCPUs (AMD EPYC), summing to 14 min.", "PBEsol+U DFPT permittivity and Born charges with their ground state (24 atoms, 12 k-points, spin-polarised): 3.4 min on 16 vCPUs (AMD EPYC).", "PBEsol+U DFPT permittivity and Born charges with their ground state (24 atoms, 45 k-points, 288-point k-mesh for the field's response in a reduced basis, spin-polarised): 13 min on 32 vCPUs (AMD EPYC).", "PBEsol+U relaxation (24 atoms, 36 k-points, spin-polarised, 5 steps): 55 s on 16 vCPUs (AMD EPYC).", "PBEsol+U DFPT Γ-point phonons, permittivity and Born charges with their ground state (24 atoms, 45 k-points, spin-polarised): 1.9 h on 32 vCPUs (AMD EPYC).", "Together these used 181 vCPU-hours."]}}